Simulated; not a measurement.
{"formula": "AuScS2", "space_group": "C2/c", "property": "relaxed structure and formation energy", "method": {"name": "r²SCAN", "program": "our DFT code", "known_error": "On compounds other than oxides and halides in our tests, it missed measured formation enthalpies by 0.06 eV per atom and volumes by 1.6% on average. Its competing phases and elements may have used any of our builds. Put on one zero, their energies agreed within 0.13 meV per atom in nine of ten, but about one magnetic run in fifty ended in another state."}, "notes": ["A learned potential took the relaxation's first steps, and DFT finished it. No distortion of lower symmetry was looked for, except any that an order of spins or orbitals brings, so the crystal may be unstable against one.", "The values with spin–orbit coupling rest on a further run, with no atom moved. All the others leave it out. In our tests on six compounds, our DFT code and VASP differed by 0.01 eV per atom on average in the coupling's effect on the formation energy.", "The hull is built from a list of measured and predicted phases of these elements, in the same method. Most of those were relaxed by a learned potential and then loosely by DFT, which in a few left the potential's cell as it was.", "In our tests the cohesive energies of 22 transition metals missed by 0.4 eV per atom on average, and a compound carries its elements' errors in proportion.", "The formation energy is relative to fcc Au, hcp Sc (ferromagnetic in r²SCAN, unlike the real metal; the moments lower that metal by about 40 meV per Sc atom) and orthorhombic S₈.", "The gap in r²SCAN is typically 20 to 30% too narrow, by our tests."], "structure": {"cell": {"a": 14.411, "b": 3.81, "c": 6.594, "beta": 105.76}, "sites": [["Au", "4a", 0, 0, 0], ["Sc", "4c", 0.25, 0.25, 0], ["S", "8f", 0.1519, 0.2444, 0.6105]], "relaxed_in": "r²SCAN", "before_relaxation": {"source": "a calculated one from the Alexandria database", "space_group": "C2/c", "cell": {"a": 14.468, "b": 3.833, "c": 6.641, "beta": 105.69}, "sites": [["Au", "4a", 0, 0, 0], ["Sc", "4c", 0.25, 0.25, 0], ["S", "8f", 0.1527, 0.2441, 0.6117]]}}, "values": {"formation_energy_eV_per_atom": -1.373, "energy_above_hull_meV_per_atom": 43, "cohesive_energy_eV_per_atom": 4.71, "band_gap_eV": 1.18, "gap_is_direct": false, "least_direct_gap_eV": 1.42, "density_g_per_cm3": 5.83, "volume_Å3_per_atom": 21.78, "magnetic_order": "none", "formation_energy_with_spin_orbit_eV_per_atom": -1.361, "band_gap_with_spin_orbit_eV": 1.1, "least_direct_gap_with_spin_orbit_eV": 1.34, "dimensions_of_bonding": 3, "is_polar": false, "nearest_neighbours_Å": {"Au–S": 2.31, "Sc–S": 2.57}, "neighbours": {"Au": "2 S at 2.31 Å (180° apart)", "Sc": "6 S (2 at 2.57, 2 at 2.58 and 2 at 2.61 Å) [ScS₆ octahedron, angles 85 to 95°]", "S": "1 Au at 2.31 Å and 3 Sc (1 at 2.57, 1 at 2.58 and 1 at 2.61 Å)"}, "shortest_distances_of_other_pairs_Å": {"Au–Au": 3.3, "Au–Sc": 3.73, "Sc–Sc": 3.81}, "lowest_mixture_of_other_formulas": [{"formula": "Sc2S3", "space_group": "Fddd", "share_of_atoms": 0.625, "formation_energy_eV_per_atom": -2.197, "structure_is_from": "the Materials Project"}, {"formula": "Au2S", "space_group": "Pn-3m", "share_of_atoms": 0.375, "formation_energy_eV_per_atom": -0.112, "structure_is_from": "the Materials Project"}], "energy_above_that_mixture_meV_per_atom": 43}, "notes_on_the_results": {"notes": ["Through its 6 S, Sc shares edges with 6 Sc. That count leaves out Au.", "Another structure of this formula, one built by analogy with a form of AgScS₂, in space group R3m, lies 119 meV per atom above the crystal.", "No moments survive from a start with parallel spins.", "The band gap is indirect, from the zone-boundary point k = (1, 0, 0) to the zone-boundary point k = (0.5, 0.5, −0.5). The least direct gap lies at the zone-boundary point k = (1, 0, 0). Here k is in the reciprocal axes of the conventional cell."]}, "run_times": {"relaxation_and_ground_state": ["The learned potential PET-MAD, first guess at the structure, which DFT may not use (8 atoms): 12 s on 4 vCPUs (AMD EPYC).", "Our DFT code, r²SCAN single point, 3 runs (8 atoms): from 7 s (36 k-points) to 19 s (240 k-points) on 4 vCPUs (AMD EPYC), summing to 39 s.", "Our DFT code, r²SCAN relaxation (8 atoms, 60 k-points, 5 steps): 12 s on 4 vCPUs (AMD EPYC).", "Our DFT code, r²SCAN single point with band energies, 2 runs (8 atoms, 60 k-points): 12 s (bands at 115 k-points) and 13 s (bands at 42 k-points) on 4 vCPUs.", "Our DFT code, r²SCAN+SOC single point with band energies (8 atoms, 36 k-points, bands at 10 k-points): 14 s on 4 vCPUs (AMD EPYC).", "Together these used 6.8 vCPU-minutes."]}}